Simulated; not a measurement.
{"formula": "Y9Al5S21", "space_group": "R3", "property": "relaxed structure and formation energy", "method": {"name": "r²SCAN", "program": "dft", "known_error": "On compounds other than oxides and halides in our tests, it missed measured formation enthalpies by 0.06 eV per atom and volumes by 1.6% on average. Its competing phases and elements may have used any of our builds. Put on one zero, their energies agreed within 0.13 meV per atom in nine of ten, but about one magnetic run in fifty ended in another state."}, "notes": ["A learned potential took the relaxation's first steps, and DFT finished it. No distortion of lower symmetry was looked for, except any that an order of spins or orbitals brings, so the crystal may be unstable against one.", "The hull is built from a list of measured and predicted phases of these elements, in the same method. Most of those were relaxed by a learned potential and then loosely by DFT, which in a few left the potential's cell as it was.", "In our tests the cohesive energies of 22 transition metals missed by 0.4 eV per atom on average, and a compound carries its elements' errors in proportion.", "A label such as Y1 counts that element's sites, in the structure's order.", "The formation energy is relative to hcp Y (ferromagnetic in r²SCAN, unlike the real metal; the moments lower that metal by about 40 meV per Y atom), fcc Al and orthorhombic S₈.", "Our list of phases has no other structure of this formula, so none was compared.", "The relaxed crystal is itself among the listed phases, one from the Materials Project.", "The gap in r²SCAN is typically 20 to 30% too narrow, by our tests."], "caution": "Some of these results are doubtful; see the notes after them.", "values": {"formation_energy_eV_per_atom": -1.999, "energy_above_hull_meV_per_atom": 7, "cohesive_energy_eV_per_atom": 5.34, "band_gap_eV": 2.84, "density_g_per_cm3": 3.63, "volume_Å3_per_atom": 21.04, "magnetic_order": "none", "dimensions_of_bonding": 3, "is_polar": true, "nearest_neighbours_Å": {"Al–S": 2.23, "Y–S": 2.72}, "neighbours": {"Y1 and Y6": "7 S at 2.75 to 2.98 Å [more S from 3.76 Å]", "Y2 and Y4": "8 S (7 at 2.74 to 3.01 and 1 at 3.48 to 3.49 Å) and 2 Al at 3.48 to 3.49 Å [1 more S at 3.89 to 3.93 Å]", "Y3 and Y5": "7 S at 2.72 to 3.06 Å", "Al1 and Al3": "6 S at 2.39 to 2.47 Å [AlS₆ octahedron, angles 84 to 95°]", "Al2 and Al4": "6 S (3 at 2.31 and 3 at 2.59 to 2.60 Å) [AlS₆ octahedron, uneven bonds, angles 79 to 97°]", "Al5 and Al6": "4 S at 2.23 to 2.25 Å [AlS₄ tetrahedron, angles 102 to 118°]", "S1, S2, S3, S4, S7, S8, S10, S11, S13 and S14": "1 Al at 2.23 to 2.31 Å and 3 Y at 2.72 to 3.06 Å", "S5 and S9": "2 Al at 2.46 to 2.60 Å and 3 Y at 2.78 to 2.90 Å", "S6 and S12": "1 Al at 2.39 Å and 4 Y (3 at 2.75 to 2.86 and 1 at 3.48 to 3.49 Å)"}, "shortest_distances_of_other_pairs_Å": {"Y–Al": 3.3, "Al–Al": 3.33}, "lowest_mixture_of_other_formulas": [{"formula": "Y3AlS6", "space_group": "Cmc2_1", "share_of_atoms": 0.714, "formation_energy_eV_per_atom": -2.131, "structure_is_by_analogy": true}, {"formula": "Y3Al5S12", "space_group": "Ia-3d", "share_of_atoms": 0.286, "formation_energy_eV_per_atom": -1.693, "structure_is_from": "Alexandria"}], "energy_above_that_mixture_meV_per_atom": 7}, "structure": {"cell": {"a": 16.695, "c": 18.307}, "sites": [["Y", "9b", 0.0202, 0.8254, 0], ["Y", "9b", 0.0244, 0.8196, 0.3226], ["Y", "9b", 0.0294, 0.826, 0.6604], ["Y", "9b", 0.1531, 0.4622, 0.4886], ["Y", "9b", 0.1565, 0.466, 0.8291], ["Y", "9b", 0.1611, 0.4689, 0.1654], ["Al", "3a", 0, 0, 0.212], ["Al", "3a", 0, 0, 0.3939], ["Al", "3a", 0, 0, 0.7108], ["Al", "3a", 0, 0, 0.8933], ["Al", "9b", 0.0014, 0.3383, 0.6864], ["Al", "9b", 0.0043, 0.6682, 0.5197], ["S", "9b", 0.0002, 0.3347, 0.8982], ["S", "9b", 0.001, 0.6689, 0.7315], ["S", "9b", 0.0103, 0.4598, 0.4033], ["S", "9b", 0.0105, 0.886, 0.4574], ["S", "9b", 0.0112, 0.8921, 0.7965], ["S", "9b", 0.0129, 0.8847, 0.1438], ["S", "9b", 0.0184, 0.4659, 0.74], ["S", "9b", 0.0238, 0.4625, 0.0708], ["S", "9b", 0.119, 0.0113, 0.2976], ["S", "9b", 0.1235, 0.0086, 0.9571], ["S", "9b", 0.1252, 0.7824, 0.9066], ["S", "9b", 0.1293, 0.0151, 0.6427], ["S", "9b", 0.1292, 0.7723, 0.2376], ["S", "9b", 0.1331, 0.7816, 0.5699]], "relaxed_in": "r²SCAN", "before_relaxation": {"source": "a calculated one from the Materials Project", "space_group": "R3", "cell": {"a": 16.698, "c": 18.283}, "sites": [["Y", "9b", 0.0206, 0.8255, 0], ["Y", "9b", 0.0248, 0.82, 0.3226], ["Y", "9b", 0.0298, 0.8263, 0.6602], ["Y", "9b", 0.1534, 0.4621, 0.4883], ["Y", "9b", 0.1569, 0.4659, 0.8292], ["Y", "9b", 0.1613, 0.4685, 0.1653], ["Al", "3a", 0, 0, 0.2124], ["Al", "3a", 0, 0, 0.3944], ["Al", "3a", 0, 0, 0.711], ["Al", "3a", 0, 0, 0.8934], ["Al", "9b", 0.0018, 0.3386, 0.6863], ["Al", "9b", 0.0043, 0.6684, 0.5196], ["S", "9b", 0.0003, 0.3346, 0.8982], ["S", "9b", 0.0008, 0.669, 0.7314], ["S", "9b", 0.0105, 0.4599, 0.4032], ["S", "9b", 0.0108, 0.8861, 0.4576], ["S", "9b", 0.0114, 0.8923, 0.7965], ["S", "9b", 0.0132, 0.885, 0.144], ["S", "9b", 0.0189, 0.4662, 0.74], ["S", "9b", 0.0241, 0.4622, 0.0706], ["S", "9b", 0.119, 0.0115, 0.2978], ["S", "9b", 0.1236, 0.0087, 0.9571], ["S", "9b", 0.1252, 0.782, 0.9065], ["S", "9b", 0.1293, 0.0153, 0.6427], ["S", "9b", 0.1292, 0.7721, 0.2375], ["S", "9b", 0.1332, 0.7813, 0.5698]]}}, "notes_on_the_results": {"notes": ["Through their 7 S, Y1 and Y6 each share edges with 4 Y and 2 Al, and corners with 7 Y and 3 Al. Through their 8 S, Y2 and Y4 each share faces with 1 Y and 2 Al, edges with 4 Y and 1 Al, and corners with 6 Y and 2 Al. Through their 7 S, Y3 and Y5 each share faces with 1 Y and 1 Al, edges with 4 Y and 1 Al, and corners with 5 Y and 3 Al. Through their 6 S, Al1 and Al3 each share faces with 6 Y and 1 Al, and corners with 3 Y. Through their 6 S, Al2 and Al4 each share faces with 3 Y and 1 Al, edges with 3 Y, and corners with 3 Y. Through their 4 S, Al5 and Al6 each share edges with 3 Y, and corners with 6 Y.", "No moments survive from a start with parallel spins.", "Whether the band gap is direct is left open, since the calculated cell is nearly 3 copies of a smaller one, whose bands it folds together."]}, "run_times": {"relaxation_and_ground_state": ["The learned potential PET-MAD, first guess at the structure, which DFT may not use (70 atoms): 16 s on 4 vCPUs (Intel Xeon).", "r²SCAN single point (70 atoms, 2×2×2 k-mesh, spin-polarised): 17 s on 16 vCPUs (AMD EPYC).", "r²SCAN single point (70 atoms, 32 k-points): 3.8 min on 4 vCPUs (Intel Xeon Platinum 8175M).", "r²SCAN relaxation (70 atoms, 2×2×2 k-mesh, 7 steps): 38 s on 16 vCPUs (AMD EPYC).", "r²SCAN single point with band energies (70 atoms, 2×2×2 k-mesh, bands at 29 k-points): 59 s on 16 vCPUs (AMD EPYC).", "r²SCAN single point with band energies (70 atoms, 2×2×2 k-mesh, bands at 10 k-points): 78 s on 4 vCPUs (Intel Xeon 6975P-C).", "Together these used 52 vCPU-minutes."]}}